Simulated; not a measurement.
{"formula": "GeS2", "space_group": "P4_2/nmc", "property": "point defect", "of": {"defect": "O on S's site"}, "method": {"name": "HSE06 supercell at one k-point, with the atoms held where r²SCAN+rVV10 left them after a search in PBEsol, and corrected for its size", "program": "VASP 6.6.1, with our DFT code for the band gap and the permittivities, and pydefect 0.10.1 for the correction"}, "notes": ["Charges from +2 to −2 were calculated, in a supercell of 48 atoms whose images lie 9.8 Å apart. There, at one mean-value k-point, away from Γ, VASP relaxed 17 defect structures with PBEsol, and then, with r²SCAN+rVV10, the best at each charge that the defect held. A relaxation stops, often at its first step in the second functional, once it is predicted to gain under 4 meV more in the first or 8 meV in the second, and that gain is counted. One that runs out of steps may have up to 50 meV left. The size correction (after Kumagai and Oba) uses a static permittivity of 5.2 to 10.1 by axis.", "An electron that might trap itself beside it wasn't sought. Only the nearest neighbours are listed, so longer bonds may be left out.", "The remaining notes are on the crystal's structure and ground state.", "A real form can lie above another if it is made at high pressure or temperature. DFT can also misrank two forms, as r²SCAN puts rutile above anatase, and hcp Co above bcc.", "The gap in r²SCAN+rVV10 is typically 20 to 30% too narrow, by our tests."], "caution": "The crystal's structure or ground state is in some doubt; see the notes after the results.", "values": {"host_band_gap_eV": 2.26, "stable_charges": [0], "transition_levels": []}, "structure": {"origin_choice": 2, "cell": {"a": 3.476, "c": 11.006}, "sites": [["Ge", "2a", 0.75, 0.25, 0.75], ["S", "4d", 0.25, 0.25, 0.1221]], "relaxed_in": "r²SCAN+rVV10", "starting_structure": "a calculated one from the Materials Project"}, "ground_state": {"method": "r²SCAN+rVV10", "program": "our DFT code", "energy_above_hull_meV_per_atom": 26, "magnetic_order": "none"}, "notes_on_the_results": {"notes": ["VASP then ran HSE06 on three of the defect's structures and on the perfect cell, with the atoms held. Those are the states that were stable in r²SCAN or might become so, and the hybrid hasn't tested any other charge. The valence-band top is the perfect cell's highest level, moved by r²SCAN's step from its k-point to the true top, and the gap of 2.3 eV is HSE06's by our DFT code.", "The defect is neutral at every Fermi level, with no level found in the gap. No positive state was found to be stable in the gap. No negative state was found to be stable in the gap (though the crossing (0/−1) lies only 0.11 eV inside the conduction band).", "Counting from the valence-band top, the study from r²SCAN+rVV10's energies, in the same gap, has no level in the gap.", "At a charge of 0, it has 2 Ge at 1.82 Å, where S had 2 Ge at 2.24 Å, and lies 0.7 Å off the site.", "The remaining notes are on the crystal's structure and ground state.", "The crystal lies 26 meV per atom above another structure of this formula, a measured one (COD 1528803) in space group I-42d, whose strongest bonds, judged by their lengths, form a three-dimensional network."], "on_the_method": {"known_error": "This sort of defect wasn't checked systematically, but donors' levels deeper than 0.1 eV were 0.3 eV from measured ones on average, and anion vacancies' 0.5 eV."}}, "run_times": {"this_property": ["Our DFT code, r²SCAN single point, 2 runs (6 atoms): 6 s (64 k-points) and 7 s (288 k-points) on 4 vCPUs (AMD EPYC).", "Our DFT code, r²SCAN single point with band energies, 2 runs (6 atoms, 64 k-points): 7 s (bands at 21 k-points) and 8 s (bands at 67 k-points) on 4 vCPUs (AMD EPYC).", "Our DFT code, HSE06 single point with band energies (6 atoms, 98 k-points, bands at 4 k-points): 30 s on 16 vCPUs (AMD EPYC).", "Our DFT code, r²SCAN single point with band energies (6 atoms, 144 k-points, bands at 4 k-points): 6 s on 4 vCPUs (AMD EPYC).", "Our DFT code, r²SCAN DFPT Γ-point phonons, permittivity and Born charges with their ground state (6 atoms, 128 k-points, 432-point k-mesh for the density and further k-points of its own for the field's response): 29 s on 16 vCPUs (AMD EPYC).", "pydefect, finite-size charge corrections, 23 runs: 2 to 7 s each on 4 vCPUs (AMD EPYC), summing to 68 s.", "Its runs, timed or not, include those on the perfect crystal, and the semilocal search for the defect's structures."]}}